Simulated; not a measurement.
{"formula": "Ag3Ga", "space_group": "Imm2", "property": "optical response and colour of a metal", "method": {"name": "r²SCAN", "program": "dft", "known_error": "In our tests on 21 metals, its reflectance near 633 nm missed the measured one by 4 percentage points in the median, but by 19 to 28 in copper, TiN and AuAl₂, and in an earlier test by 38 in VN."}, "notes": ["The spectrum is that of independent particles, without local fields or spin–orbit coupling. The free electrons' damping isn't calculated, but taken as 0.1 eV. The transitions between bands are smeared by 0.1 eV, and their lifetimes, which would smooth peaks and dips, are left out.", "A reflectance is a flat surface's at normal incidence, and the colour is that of its mirror reflection in daylight. They and ε are means over polarisations. The film is free-standing and has that mean ε, and the sunlight is AM1.5G. The sphere is far smaller than the wavelength, and a value for a range is a mean over photon energy. The dip is the lowest clear local minimum from 390 to 750 nm, and its place is only rough.", "r²SCAN puts the filled d bands of Ag too high, so any transitions from them begin too low, in a true metal by some tenths of an eV.", "The lowest plasmon is taken as the first energy at which ε₁ rises through zero with an ε₂ under 2, or under 5 if that zero is sharp."], "caution": "The crystal's structure or ground state is in some doubt; see the notes after the results.", "structure": {"cell": {"a": 3.004, "b": 9.274, "c": 4.858}, "sites": [["Ag", "2a", 0, 0, 0], ["Ag", "4d", 0, 0.2417, 0.374], ["Ga", "2b", 0, 0.5, 0.0091]], "relaxed_in": "r²SCAN", "starting_structure": "a calculated one from the Alexandria database"}, "values": {"unscreened_plasma_energy_of_free_electrons_eV": 7.59, "least_unscreened_plasma_energy_over_polarisations_eV": 7.25, "polarisation_of_plasmon_and_onset": "none, as they are those of the mean ε", "lowest_plasmon_eV": null, "interband_onset_eV": null, "reflectance_percent": {"450 nm": 78, "550 nm": 75, "633 nm": 76, "650 nm": 76}, "permittivity_at_633_nm": {"ε1": -19, "ε2": 17}, "dip_in_reflectance": {"wavelength_nm": 570, "reflectance_percent": 74}, "interband_ε2": {"0.5 eV": 65, "0.75 eV": 35, "1 eV": 31, "1.25 eV": 24, "1.5 eV": 22, "2 eV": 16, "3 eV": 4.7, "5 eV": 4.1}, "plasmonic_quality_−ε1/ε2_at_633_nm": 1.1, "colour_CIELAB": {"L*": 90, "a*": 0, "b*": -2, "C*": 2}, "sunlight_absorbed_by_an_opaque_piece_percent": 21, "daylight_through_a_10_nm_film_percent": 23, "width_of_hyperbolic_range_eV": 0.0, "absorption_of_a_small_sphere_in_water_um2_per_um3": {"400 to 700 nm": 15, "700 to 1350 nm": 2.7}, "mean_interband_ε2_from_800_to_2500_nm": 32}, "ground_state": {"method": "r²SCAN", "program": "dft", "energy_above_hull_meV_per_atom": 23, "magnetic_order": "none"}, "notes_on_the_results": {"notes": ["The free electrons' plasma energy is 7.59 eV (8.0 along a, 7.5 along b and 7.2 along c). The mean ε₁ first rises through zero at 8.07 eV, but with an ε₂ of 2.2 that is too damped to count as a plasmon. With such a loss a zero counts only if its width is under a fifth of its energy, and this one's width is more than that energy. The mean ε has no plasmon up to 22 eV.", "Up to 8 eV, the mean ε₂ of the transitions between bands has a local peak of 5.1 at 4.0 eV. It is already over 1 at 0.3 eV, the lowest energy that is looked at, so no onset is given.", "At 633 nm, by axis, ε is −15 + 10i along a, −14 + 22i along b and −27 + 19i along c. Depending on the polarisation, it reflects 76% along a, 69% along b and 81% along c, a contrast of 12 points.", "The absorption of a small sphere of it in water has no strong, clear peak between 0.5 and 5 eV, but rises to 105 μm² per μm³ by 5 eV. The sphere's plasmon needs ε₁ near −3.5 and a small ε₂.", "From 7.90 eV to 8 eV, the highest that is looked at, ε₁ is negative for one polarisation and positive for another. But to count as hyperbolic it has to be larger in size than ε₂ in both, and no such range is 0.05 eV wide. Within that stretch it comes nearest at 7.99 eV, where ε is 0.07 + 2.3i along a, −0.12 + 2.2i along b and −0.07 + 2.2i along c.", "The remaining notes are on the crystal's structure and ground state.", "Another structure of this formula, one built by analogy with a form of Ag₃Al, in space group R3, lies 23 meV per atom below the crystal."]}, "run_times": {"this_property": ["r²SCAN single point with independent-particle optics (4 atoms, 960 k-points, 480-point k-mesh for the optics, 57 bands, k·p interpolation between the k-points): 40 s on 4 vCPUs (AMD EPYC)."]}}